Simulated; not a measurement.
{"formula": "SnTe", "space_group": "Fm-3m", "property": "the optical frequencies, with the atoms that move in each", "method": {"name": "lattice dynamics at Γ, starting from the crystal as relaxed in HSEsol", "program": "our DFT code", "run_in": "HSEsol", "as_run": ["Our DFT code calculated the vibrations at Γ by perturbation theory in HSEsol, for the relaxed crystal."], "by_quantity": ["highest phonon at Γ without LO–TO splitting: HSEsol; negative for an imaginary frequency, so the structure is unstable in this method"], "in_general": "The harmonic frequencies at the zone centre of the primitive cell are calculated in the ground state's own method and magnetic order, for a metal or an insulator. They leave out the longitudinal shift, anharmonicity and the rest of the zone, so they can't show that a crystal is stable. Against 15 or more crystals' measurements, r²SCAN's and HSE06's highest frequency was typically 2 or 3% off, more if soft. Our DFT code gives the force constants, or VASP the forces on displaced atoms, from which our own scripts take them. The scripts impose the crystal's symmetry and the acoustic sum rule, and find the modes."}, "notes": ["Our DFT code calculated the vibrations at Γ by perturbation theory in HSEsol, for the relaxed crystal."], "caution": "Some of these results are doubtful; see the notes after them.", "structure": {"cell": {"a": 6.285}, "sites": [["Sn", "4a", 0, 0, 0], ["Te", "4b", 0.5, 0.5, 0.5]], "relaxed_in": "HSEsol", "starting_structure": "a measured one from the Crystallography Open Database"}, "values": {"lowest_optical_vibration_at_Γ_in_cm⁻¹": -42, "highest_vibration_at_Γ_without_the_longitudinal_shift_in_cm⁻¹": -42}, "notes_on_the_results": {"notes": ["Optical vibrations at Γ in cm⁻¹: 42i (×3). Its kinetic energy is 52% Sn and 48% Te.", "An imaginary frequency means that in HSEsol the crystal would distort along that vibration. Moving the atoms along the vibration at 42i cm⁻¹ would lower the space group to I4mm, R3m or Imm2, or further, depending on how its components are combined.", "With an imaginary vibration, no element's frequency in step with its copies is given, nor the root mean square of all."], "on_the_method": {"caveats": ["An imaginary frequency means that in HSEsol the crystal would distort along that vibration."]}}, "run_times": {"this_calculation": ["Our DFT code, HSEsol DFPT Γ-point phonons with their ground state (2 atoms, 9×9×9 k-mesh): 54 s on 32 vCPUs (AMD EPYC)."]}}